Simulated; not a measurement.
{"formula": "Sr2LaAl2Sb4", "space_group": "C2/m", "property": "electric field gradients and quadrupole couplings", "method": {"name": "r²SCAN+rVV10", "program": "dft", "known_error": "In our tests on 74 crystals, 83 quadrupole couplings of various elements lay typically 10% from the measured ones, and within 25% four times in five, though small ones can be far off."}, "notes": ["The gradients are for atoms at rest. Vzz is the tensor's principal value of largest size. A coupling is the size of eQVzz/h, for the isotope's tabulated quadrupole moment Q (Stone, IAEA, INDC(NDS)-0833, 2021). A site's number counts its element's sites in the structure's order.", "Spin–orbit coupling is left out, which can move the gradients at and beside Sb. In our tests it moved some heavy elements' by next to nothing, and Bi's in Bi₂Se₃ by over half."], "caution": "Some of these results are doubtful; see the notes after them.", "values": {"sites": {"Sr": {"Vzz_1e21_V_per_m2": 1.07, "asymmetry": 0.23, "isotope": "87Sr", "quadrupole_coupling_size_MHz": 7.92, "highest_NQR_line_MHz": 1.31}, "La": {"Vzz_1e21_V_per_m2": 6.68, "asymmetry": 0.21, "isotope": "139La", "quadrupole_coupling_size_MHz": 33.3, "highest_NQR_line_MHz": 7.09}, "Al": {"Vzz_1e21_V_per_m2": -1.34, "asymmetry": 0.19, "isotope": "27Al", "quadrupole_coupling_size_MHz": 4.75, "highest_NQR_line_MHz": 1.42}, "Sb1": {"Vzz_1e21_V_per_m2": -13.9, "asymmetry": 0.64, "Vzz_axis": "at 70° to its shortest bond (to Al)", "isotope": "121Sb", "quadrupole_coupling_size_MHz": 183, "highest_NQR_line_MHz": 51.3}, "Sb2": {"Vzz_1e21_V_per_m2": 24.7, "asymmetry": 0.01, "Vzz_axis": "towards a neighbouring Al", "isotope": "121Sb", "quadrupole_coupling_size_MHz": 324, "highest_NQR_line_MHz": 97.3}}}, "structure": {"cell": {"a": 16.375, "b": 4.554, "c": 7.901, "beta": 108.96}, "sites": [["Sr", "4i", 0.1282, 0, 0.5572], ["La", "2a", 0, 0, 0], ["Al", "4i", 0.3252, 0, 0.0056], ["Sb", "4i", 0.2134, 0, 0.2048], ["Sb", "4i", 0.4779, 0, 0.2701]], "relaxed_in": "r²SCAN+rVV10", "starting_structure": "a calculated one from the Alexandria database"}, "ground_state": {"method": "r²SCAN+rVV10", "program": "dft", "energy_above_hull_meV_per_atom": 99, "magnetic_order": "none"}, "notes_on_the_results": {"notes": ["By Löwdin's projections, Sb1's p orbital along the axis of Vzz holds 1.33 electrons, and the two across it 1.20 each on average; Sb2's p orbital along the axis of Vzz holds 1.09 electrons, and the two across it 1.35 each on average. These counts move charge from anions to cations, so they compare only between sites with like neighbours, and to about 0.03 electron. In our tests such counts followed large changes of a gradient, but not always those of about 10%.", "At Sr, La and Al, a coarser mesh of k-points may change the gradient by up to a quarter, or by 0.04 × 10²¹ V/m² where it is small."]}, "run_times": {"this_property": ["r²SCAN+rVV10 single point with electric field gradients, 2 runs (9 atoms): 29 s (768 k-points) and 49 s (1,536 k-points) on 16 vCPUs.", "r²SCAN+rVV10 single point (9 atoms, 384 k-points): 22 s on 16 vCPUs (AMD EPYC).", "Together these used 27 vCPU-minutes."]}}